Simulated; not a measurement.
{"formula": "Ba2MnPtO6", "space_group": "P-3m1", "property": "electric field gradients and quadrupole couplings", "method": {"name": "r²SCAN+U (U = 1.7 eV on Mn)", "program": "dft", "known_error": "In our tests on 74 crystals, none a known magnet or with a U, 83 quadrupole couplings lay typically 10% from the measured ones, but small ones can be far off, and in four salts with nearly degenerate d orbitals Fe's Mössbauer splittings were mostly 1.6 to 3 times too large."}, "notes": ["The gradients are for atoms at rest. Vzz is the tensor's principal value of largest size. A coupling is the size of eQVzz/h, for the isotope's tabulated quadrupole moment Q (Stone, IAEA, INDC(NDS)-0833, 2021).", "Spin–orbit coupling is left out, which can move the gradients at and beside Pt. In our tests it moved some heavy elements' by next to nothing, and Bi's in Bi₂Se₃ by over half.", "The gradients are those of the magnetic state, whose order, uneven filling of the orbitals or slight distortion can give a site a gradient or an asymmetry that the structure's symmetry forbids. Where it makes a site's atoms differ, the largest is given. An NQR line leaves out the hyperfine field of that order, which would split it.", "The remaining notes are on the crystal's structure and ground state.", "In our tests on oxides, the gap in r²SCAN with a U missed measured ones by 0.5 eV on average, and was about as often too wide as too narrow.", "r²SCAN+U can choose the wrong magnetic order, or give one to a crystal that really has none."], "caution": "Some of these results are doubtful; see the notes after them.", "structure": {"cell": {"a": 5.712, "c": 5.12}, "sites": [["Ba", "2d", "1/3", "2/3", 0.2364], ["Mn", "1a", 0, 0, 0], ["Pt", "1b", 0, 0, 0.5], ["O", "6i", 0.1511, 0.8489, 0.7667]], "relaxed_in": "r²SCAN+U (U = 1.7 eV on Mn)", "starting_structure": "a calculated one from the Alexandria database"}, "values": {"sites": {"Ba": {"Vzz_1e21_V_per_m2": 13.6, "asymmetry": 0.0, "isotope": "137Ba", "quadrupole_coupling_size_MHz": 77.6, "highest_NQR_line_MHz": 38.8}, "Mn": {"Vzz_1e21_V_per_m2": -0.55, "asymmetry": 0.0, "Vzz_axis": "along c", "isotope": "55Mn", "quadrupole_coupling_size_MHz": 4.36, "highest_NQR_line_MHz": 1.31}, "Pt": {"Vzz_1e21_V_per_m2": null}, "O": {"Vzz_1e21_V_per_m2": -10.1, "asymmetry": 0.87, "isotope": "17O", "quadrupole_coupling_size_MHz": 6.28, "highest_NQR_line_MHz": 1.7}}}, "ground_state": {"method": "r²SCAN+U", "program": "dft", "energy_above_hull_meV_per_atom": 16, "magnetic_order": "antiferromagnetic"}, "notes_on_the_results": {"notes": ["In 10²¹ V/m², Vzz comes out as −0.54 (asymmetry 0.03) at Pt. That isn't given as a value, since it's what is left of large parts that cancel, on which our codes have disagreed.", "By Löwdin's projections, Mn's d orbitals hold 5.05 electrons, and dxy + dx²−y² − (dxz + dyz)/2 − dz² is −0.01, with z along the axis of Vzz. These counts move charge from anions to cations, so they compare only between sites with like neighbours, and to about 0.03 electron. A positive imbalance makes Vzz more positive, but uneven p orbitals, which aren't counted, often outweigh it.", "Where the asymmetry is near 1, Vzz's sign and axis say little."]}, "run_times": {"this_property": ["r²SCAN+U single point with electric field gradients (20 atoms, 192 k-points, spin-polarised): 35 s on 16 vCPUs (AMD EPYC).", "r²SCAN+U single point (20 atoms, 192 k-points, spin-polarised): 38 s on 16 vCPUs (AMD EPYC).", "Together these used 19 vCPU-minutes."]}}